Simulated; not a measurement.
{"formula": "SrCa3Au", "space_group": "Cm", "property": "orbital make-up of the electronic states", "method": {"name": "r²SCAN, with Löwdin's projections of the states", "program": "our DFT code", "known_error": "In our tests on 61 crystals, our DFT code and VASP agreed within 0.05 eV on a centre and 1 point on a share nine times in ten, but another choice of orbitals often changes a share by 10 to 60% of itself, and typically moves a centre by 0.1 eV, or by 0.3 for an early metal's d and 0.7 for a metal's p."}, "notes": ["Our DFT code projects the states on free atoms' orbitals, made orthogonal by Löwdin's method, and our own script averages over energy, so counts and shares are approximate.", "The values leave out spin–orbit coupling."], "caution": "Some of these results are doubtful; see the notes after them.", "structure": {"cell": {"a": 13.632, "b": 4.18, "c": 14.139, "beta": 112.7}, "sites": [["Sr", "2a", 0, 0, 0], ["Sr", "2a", 0.124, 0, 0.2881], ["Ca", "2a", 0.1318, 0, 0.6224], ["Ca", "2a", 0.2457, 0, 0.8949], ["Ca", "2a", 0.4427, 0, 0.3823], ["Ca", "2a", 0.4644, 0, 0.7561], ["Ca", "2a", 0.7874, 0, 0.1413], ["Ca", "2a", 0.808, 0, 0.5335], ["Au", "2a", 0.4455, 0, 0.1485], ["Au", "2a", 0.7989, 0, 0.7568]], "relaxed_in": "r²SCAN", "starting_structure": "a calculated one from the Alexandria database"}, "values": {"filled_shells": null, "shares_at_the_fermi_level_percent": null}, "ground_state": {"method": "r²SCAN", "program": "our DFT code", "energy_above_hull_meV_per_atom": 33, "magnetic_order": "ferromagnetic", "kind_of_order_is_decided_in_this_method": false}, "notes_on_the_results": {"notes": ["A run for this analysis departs from the ground state's: a moment differs by 0.19 μB. So one of the two isn't converged, or they are in different states. For that reason its figures, which follow, don't count as the crystal's values. Filled states per atom, of the shells that this analysis covers, with their centre, and in brackets their mean energies around the 10% and the 90% mark: Au 5d, 9.9 electrons at −4.82 eV (−4.95 to −4.70). Energies are from the Fermi level, and states are counted down to −12 eV. A shell may have gaps between its marks, and a little weight in a distant band can pull either one far out.", "A run for this analysis departs from the ground state's: a moment differs by 0.19 μB. So one of the two isn't converged, or they are in different states. For that reason its figures, which follow, don't count as the crystal's values. States at the Fermi level, per eV and per atom of each element: Sr 4d 0.951, Ca 3d 0.590 and Au 5d 0.030. So the states there are 22% Sr 4d, 41% Ca 3d, 1% Au 5d and 36% in other orbitals. The d shells of Sr and Ca are wide enough to take in part of their neighbours' states, so their shares can be too high. All the states, of both spins, per eV and atom: 0.855 at the Fermi level. Below it they average 0.740 over 0.3 eV and 0.576 over 1.5 eV, and above it 1.156 and 1.184. Within 1.5 eV of the Fermi level, and averaged over about 0.1 eV, that density is highest (1.32) at the upper end of that range. It is lowest (0.42) at −1.45 eV.", "The remaining notes are on the crystal's structure and ground state.", "DFT often gives a metal weak moments that the real one lacks, so this one's may not be real."]}, "run_times": {"this_property": ["Our DFT code, r²SCAN single point with density of states, 2 runs (10 atoms, 9×9×9 k-mesh, 17×17×17 k-mesh for the density of states, spin-polarised): 29 to 30 min each on 16 vCPUs (AMD EPYC).", "Our DFT code, r²SCAN single point with density of states, 2 runs (10 atoms, 14×14×14 k-mesh, 17×17×17 k-mesh for the density of states, spin-polarised): 34 min each on 32 vCPUs (AMD EPYC).", "Together these used 52 vCPU-hours.", "Of these, the runs added for the analysis of the shells (methods run: r²SCAN) used 26 vCPU-hours.", "Of these, the runs added for the analysis of the Fermi level (methods run: r²SCAN) used 26 vCPU-hours.", "A calculation may also rest on runs that weren't added for it."]}}